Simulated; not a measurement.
{"formula": "Ni3Au2Ga2", "space_group": "R-3m", "property": "relaxed structure and formation energy", "method": {"name": "r²SCAN", "program": "our DFT code", "known_error": "On alloys and other crystals with few anions or none in our tests, it missed measured formation enthalpies by 0.05 eV per atom and volumes by 1.5% on average. Its competing phases and elements may have used any of our builds. Put on one zero, their energies agreed within 0.13 meV per atom in nine of ten, but about one magnetic run in fifty ended in another state."}, "notes": ["A learned potential took the relaxation's first steps, and DFT finished it. No distortion of lower symmetry was looked for, except any that an order of spins or orbitals brings, so the crystal may be unstable against one.", "The values with spin–orbit coupling rest on a further run, with no atom moved. All the others leave it out. In our tests on six compounds, our DFT code and VASP differed by 0.01 eV per atom on average in the coupling's effect on the formation energy.", "The hull is built from a list of measured and predicted phases of these elements, in the same method. Most of those were relaxed by a learned potential and then loosely by DFT, which in a few left the potential's cell as it was.", "In our tests the cohesive energies of 22 transition metals missed by 0.4 eV per atom on average, and a compound carries its elements' errors in proportion.", "The states at the Fermi level are averaged over about 0.1 eV.", "A label such as Ni1 counts that element's sites, in the structure's order.", "The formation energy is relative to ferromagnetic fcc Ni, fcc Au and α-Ga.", "Our list of phases has no other structure of this formula, so none was compared."], "structure": {"cell": {"a": 4.081, "c": 20.245}, "sites": [["Ni", "3a", 0, 0, 0], ["Ni", "6c", 0, 0, 0.2665], ["Au", "6c", 0, 0, 0.1294], ["Ga", "6c", 0, 0, 0.3872]], "relaxed_in": "r²SCAN", "before_relaxation": {"source": "a calculated one from the Alexandria database", "space_group": "R-3m", "cell": {"a": 4.14, "c": 20.439}, "sites": [["Ni", "3a", 0, 0, 0], ["Ni", "6c", 0, 0, 0.2674], ["Au", "6c", 0, 0, 0.1298], ["Ga", "6c", 0, 0, 0.3886]]}}, "values": {"formation_energy_eV_per_atom": -0.184, "energy_above_hull_meV_per_atom": 81, "cohesive_energy_eV_per_atom": 3.97, "band_gap_eV": 0.0, "states_at_fermi_level_per_eV_per_atom": 0.54, "unenhanced_sommerfeld_coefficient_mJ_per_K2_per_mol_of_atoms": 1.27, "density_g_per_cm3": 12.1, "volume_Å3_per_atom": 13.91, "magnetic_order": "none", "formation_energy_with_spin_orbit_eV_per_atom": -0.194, "band_gap_with_spin_orbit_eV": 0.0, "states_at_fermi_level_with_spin_orbit_per_eV_per_atom": 0.55, "dimensions_of_bonding": 3, "is_polar": false, "nearest_neighbours_Å": {"Ni–Ga": 2.37, "Ni–Au": 2.62}, "neighbours": {"Ni1": "6 Ga at 2.60 Å, 2 Au at 2.62 Å and 6 Ni at 2.72 Å", "Ni2": "4 Ga (3 at 2.37 and 1 at 2.44 Å), 4 Au (3 at 2.68 and 1 at 2.77 Å) and 3 Ni at 2.72 Å", "Au": "5 Ni (1 at 2.62, 3 at 2.68 and 1 at 2.77 Å), 3 Au at 2.80 Å and 3 Ga at 2.81 Å", "Ga": "7 Ni (3 at 2.37, 1 at 2.44 and 3 at 2.60 Å) and 3 Au at 2.81 Å"}, "shortest_distances_of_other_pairs_Å": {"Ga–Ga": 3.21}, "lowest_mixture_of_other_formulas": [{"formula": "Ni13Ga9", "space_group": "C2/m", "share_of_atoms": 0.524, "formation_energy_eV_per_atom": -0.376, "structure_is_from": "the Materials Project"}, {"formula": "Au", "share_of_atoms": 0.286}, {"formula": "Ni5Ga3", "space_group": "Cmmm", "share_of_atoms": 0.191, "formation_energy_eV_per_atom": -0.359, "structure_is_from": "the Materials Project"}], "energy_above_that_mixture_meV_per_atom": 81}, "notes_on_the_results": {"notes": ["No lower state came from starting with parallel or opposed spins."]}, "run_times": {"relaxation_and_ground_state": ["The learned potential PET-OMat, first guess at the structure, which DFT may not use (7 atoms): 11 s on 4 vCPUs (AMD EPYC).", "Our DFT code, r²SCAN single point, 10 runs: from 8 s (7 atoms, 108 k-points, spin-polarised) to 23 s (14 atoms, 196 k-points, spin-polarised, light settings) on 4 vCPUs (AMD EPYC), summing to 2.3 min.", "Our DFT code, r²SCAN single point (14 atoms, 196 k-points, spin-polarised, light settings): 14 s on 16 vCPUs (AMD EPYC).", "Our DFT code, r²SCAN relaxation (7 atoms, 500 k-points, 7 steps): 21 s on 4 vCPUs (AMD EPYC).", "Our DFT code, r²SCAN single point with band energies (7 atoms, 500 k-points, bands at 213 k-points): 13 s on 4 vCPUs (AMD EPYC).", "Our DFT code, r²SCAN single point with density of states (7 atoms, 196 k-points, 1,568-point k-mesh for the density of states): 11 s on 4 vCPUs (AMD EPYC).", "Our DFT code, r²SCAN+SOC single point with density of states (7 atoms, 196 k-points, 1,568-point k-mesh for the density of states): 19 s on 16 vCPUs (AMD EPYC).", "Together these used 22 vCPU-minutes."]}}